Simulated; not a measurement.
{"material": "amorphous SiO₂/largely crystalline HfO₂ with an oxide layer of 50% Sc and 50% Zr", "family": "dipole layers between amorphous silica and largely crystalline hafnia", "design": {"dopant": "Sc", "codopant": "Zr", "share": 50}, "added_cations_1e14_per_cm2": {"Sc": 3.63, "Zr": 3.63}, "method": "Learned potentials made this structure. NEP89 quenched the two films, and PET-MAD relaxed them, and then, with every mass set to 25 u, melted the middle of the stack at 5000 K, held it at 3200 K for 4.5 ps, cooled it to 1400 K in 9 ps and then to 100 K, and relaxed it. r²SCAN at 500 eV (PAW, Γ point, dipole correction) then relaxed it for up to 12 steps, towards 0.12 eV/Å. Atoms tagged 0 stayed where the potentials put them, and those tagged 2 moved as one body. The undoped stacks' and crystalline oxides' values were calculated beforehand in the DFT code, with the same PAW files. A threshold shift is the vacuum step of a blank, which is the same stack with a layer of HfO₂, less this stack's.", "check_against_measurements": "This method missed its check: for six elements, differences between mean shifts were 0.32 V off, where 0.25 was allowed and predicting no change gives 0.44. That supports a large change's direction, and not its size. The other quantities are unchecked. Measured with Sc alone, in other stacks: −0.05 V for a whole film of its oxide, with fixed charge taken out (Adachi et al., ECS Transactions 11(4), 157, 2007). No measured shift was compared for Zr.", "limits": "There is no silicon channel, gate metal or fixed charge, and the layer was put at the interface by hand. The potentials have no explicit long-range electrostatics. PET-MAD's energies favour large dipoles more than r²SCAN's do, so it probably exaggerates differences between layers. The slab's free faces can set its gap. The melt's height is fixed by an assumed volume for each oxide, which the added thickness mostly repeats.", "note": "This is one small glass. Its step scatters from glass to glass by 0.6 to 1.2 V, depending on the layer, so only the mean of many is a prediction. A state's shares are as the DFT code divides it among the atoms, and another division would give other shares.", "zero_of_the_shifts": "The blank only adds HfO₂ to HfO₂, which should shift nothing, yet its vacuum step lies 0.26 ± 0.05 V from that of the stack with no layer, for an unknown cause. So the zero of these shifts is unsure by about that much, and those from the blank were mostly more negative than the measured ones. This layer's mean shift is negative from the blank and positive from the stack with no layer, so the calculation doesn't show which way it moves a threshold.", "threshold_shift_of_all_cells_V": {"mean": -0.01, "standard_error": 0.059, "cells": 127, "mean_from_the_stack_with_no_layer": 0.251}, "r2SCAN": {"vacuum_step_hafnia_less_silica_eV": -2.289, "slab_gap_eV": 3.934, "highest_filled_state_shares": {"O": 0.95, "Si": 0.01, "Hf": 0.03, "Zr": 0.01, "Sc": 0.01}, "lowest_empty_state_shares": {"O": 0.34, "Si": 0.0, "Hf": 0.3, "Zr": 0.05, "Sc": 0.31}, "threshold_shift_V": 0.431, "largest_force_left_eV_per_angstrom": 0.098, "dopants": {"Sc": {"effective_coordination_number": 5.08, "oxygen_bond_angstrom": 2.098, "share_of_its_oxygens_on_Si": 0.19, "share_of_its_oxygens_on_Hf": 0.81}, "Zr": {"effective_coordination_number": 5.26, "oxygen_bond_angstrom": 2.092, "share_of_its_oxygens_on_Si": 0.43, "share_of_its_oxygens_on_Hf": 0.67}}, "Si_O_Si_bridges": 41, "oxygens_on_one_Si": 14, "O_O_bonds": 0}, "structure_from_the_learned_potentials": {"cell_angstrom": [10.5, 10.5, 29.0], "elements": "O O Si O Si O O O O O Si Si O O O O O O O Si O O Si O O O O O Si O O O O Si O Si O Si O O Si O O O Si O O O Si O Si Si Si Si Si O O O O O O O O O Si Si Si Si O Si O Si Hf O O O Hf Hf O O O O O O Hf Hf O O O O O O O O O O O O O O O Hf Hf O O Hf Hf O O Hf Hf O O O Hf O O Hf Hf Hf O Hf O O O O O Hf O O Hf Hf O Hf O O O O Hf Hf O O Hf Hf O O Zr Sc Sc Sc Sc O O O Zr Zr O Zr O O O O O O O O", "tags": "0001001101111000001110110011010100000101011001001011111111001111100000001122122121212221211112212222221121111222212211221121211222112111121211121111111111111111111111", "positions_angstrom": [[3.497, 2.172, 6.262], [4.709, 10.22, 8.59], [0.591, 2.062, 8.624], [7.504, 2.59, 9.388], [2.102, 1.363, 6.273], [1.678, 7.81, 5.165], [0.643, 1.948, 10.198], [3.012, 3.426, 10.855], [9.574, 1.588, 8.281], [8.536, 0.292, 10.421], [6.905, 4.038, 9.76], [9.346, 5.204, 11.498], [5.574, 4.017, 10.661], [1.025, 2.388, 5.607], [9.637, 4.157, 6.356], [4.038, 8.484, 5.817], [7.383, 0.137, 8.232], [5.687, 0.768, 6.422], [4.511, 9.444, 12.972], [4.12, 4.565, 11.103], [9.874, 6.394, 10.539], [10.448, 8.305, 8.898], [4.621, 1.007, 9.616], [8.012, 4.717, 10.723], [1.365, 6.654, 7.545], [8.922, 6.267, 7.976], [8.095, 8.161, 9.898], [2.356, 7.946, 9.817], [2.509, 8.99, 5.923], [7.793, 0.694, 13.903], [2.26, 10.498, 5.397], [3.238, 0.942, 10.505], [4.19, 7.248, 8.193], [8.236, 1.189, 9.1], [9.948, 6.637, 5.63], [6.011, 10.142, 7.564], [7.526, 5.428, 5.936], [3.829, 7.279, 9.76], [5.747, 3.474, 6.337], [2.626, 7.854, 14.961], [4.978, 2.168, 6.877], [1.344, 3.096, 16.496], [0.078, 4.139, 11.501], [4.911, 2.234, 8.52], [9.001, 5.64, 6.484], [9.084, 5.489, 13.083], [5.216, 6.1, 6.297], [1.629, 1.094, 7.821], [0.266, 2.556, 11.627], [0.963, 3.523, 7.984], [1.221, 7.367, 15.607], [9.291, 7.229, 9.274], [5.49, 8.415, 12.182], [2.956, 2.041, 11.689], [8.256, 9.323, 11.054], [3.66, 5.755, 10.168], [4.888, 7.966, 10.756], [1.538, 2.033, 12.487], [6.573, 4.87, 8.39], [2.074, 9.091, 7.475], [6.79, 9.392, 11.866], [5.723, 1.074, 10.792], [9.401, 1.984, 12.268], [4.088, 2.085, 12.865], [9.144, 1.65, 13.82], [6.244, 4.941, 6.783], [4.938, 7.596, 6.825], [1.471, 7.997, 8.471], [6.199, 8.6, 7.097], [1.042, 6.544, 5.946], [1.518, 5.007, 5.662], [0.704, 3.779, 6.382], [4.887, 9.894, 18.608], [4.221, 0.565, 20.06], [6.305, 6.512, 22.02], [9.805, 3.989, 21.83], [8.234, 5.175, 18.124], [8.054, 5.397, 22.312], [8.05, 9.276, 23.766], [4.103, 3.146, 15.831], [6.304, 3.988, 21.828], [6.345, 0.382, 17.548], [2.804, 6.512, 22.022], [5.92, 7.197, 13.157], [4.554, 5.398, 22.312], [1.053, 0.149, 22.298], [8.057, 6.837, 23.832], [8.046, 6.367, 19.996], [9.803, 1.269, 22.012], [0.904, 3.14, 19.442], [8.136, 0.781, 20.282], [8.266, 3.709, 19.426], [6.449, 2.9, 13.435], [4.552, 9.277, 23.77], [4.554, 6.836, 23.835], [2.841, 5.543, 18.013], [6.301, 9.24, 21.817], [4.552, 4.023, 23.781], [9.804, 6.515, 22.01], [4.552, 1.581, 23.827], [9.804, 9.243, 21.815], [6.305, 7.987, 23.403], [4.878, 3.805, 14.082], [9.261, 3.017, 14.709], [2.804, 9.238, 21.816], [6.446, 7.004, 15.048], [9.518, 2.375, 20.049], [9.539, 8.979, 18.902], [5.499, 8.55, 15.909], [1.053, 5.397, 22.311], [9.804, 7.985, 23.397], [1.055, 4.023, 23.783], [1.053, 1.581, 23.829], [1.084, 5.701, 20.225], [2.804, 7.986, 23.403], [2.803, 1.264, 22.011], [8.034, 5.898, 15.932], [2.828, 1.648, 16.47], [9.804, 2.731, 23.41], [6.303, 2.73, 23.408], [4.546, 5.726, 20.268], [8.11, 10.358, 18.52], [8.052, 4.023, 23.785], [1.172, 0.707, 17.195], [2.802, 3.988, 21.827], [7.802, 8.537, 14.802], [3.645, 10.252, 17.109], [4.552, 0.148, 22.296], [1.049, 6.836, 23.832], [6.303, 1.264, 22.014], [3.766, 9.526, 14.935], [2.606, 2.05, 19.976], [8.053, 1.581, 23.831], [6.918, 10.172, 15.649], [2.638, 0.576, 14.831], [8.699, 10.498, 16.529], [1.231, 0.571, 20.089], [1.052, 9.276, 23.769], [2.812, 6.694, 19.73], [8.053, 0.151, 22.297], [9.488, 1.448, 18.328], [4.287, 8.037, 19.181], [6.109, 6.989, 19.725], [2.804, 2.73, 23.406], [0.962, 5.728, 15.909], [9.534, 3.992, 17.011], [0.934, 4.587, 17.841], [10.064, 7.23, 19.938], [10.132, 1.823, 16.44], [4.476, 4.556, 17.281], [9.566, 9.201, 14.081], [9.999, 6.109, 18.269], [6.71, 8.797, 18.971], [1.457, 8.185, 19.646], [5.929, 1.049, 12.797], [0.846, 9.638, 18.375], [3.504, 2.691, 18.337], [9.602, 5.14, 14.994], [5.36, 0.519, 14.766], [10.226, 0.67, 14.523], [9.352, 9.035, 12.177], [10.45, 7.493, 14.595], [4.117, 4.927, 12.675], [1.028, 8.292, 16.917], [6.185, 5.682, 18.136], [5.299, 5.335, 15.458]]}, "structure_after_r2SCAN": {"cell_angstrom": [10.5, 10.5, 29.0], "elements": "O O Si O Si O O O O O Si Si O O O O O O O Si O O Si O O O O O Si O O O O Si O Si O Si O O Si O O O Si O O O Si O Si Si Si Si Si O O O O O O O O O Si Si Si Si O Si O Si Hf O O O Hf Hf O O O O O O Hf Hf O O O O O O O O O O O O O O O Hf Hf O O Hf Hf O O Hf Hf O O O Hf O O Hf Hf Hf O Hf O O O O O Hf O O Hf Hf O Hf O O O O Hf Hf O O Hf Hf O O Zr Sc Sc Sc Sc O O O Zr Zr O Zr O O O O O O O O", "tags": "0001001101111000001110110011010100000101011001001011111111001111100000001122122121212221211112212222221121111222212211221121211222112111121211121111111111111111111111", "positions_angstrom": [[3.497, 2.172, 6.262], [4.709, 10.22, 8.59], [0.591, 2.062, 8.624], [7.503, 2.582, 9.389], [2.102, 1.363, 6.273], [1.678, 7.81, 5.165], [0.74, 1.958, 10.184], [3.113, 3.383, 10.844], [9.574, 1.588, 8.281], [8.568, 0.276, 10.403], [6.934, 4.042, 9.746], [9.391, 5.183, 11.474], [5.626, 4.056, 10.674], [1.025, 2.388, 5.607], [9.637, 4.157, 6.356], [4.038, 8.484, 5.817], [7.383, 0.137, 8.232], [5.687, 0.768, 6.422], [4.638, 9.279, 12.891], [4.159, 4.571, 11.107], [9.931, 6.371, 10.524], [10.448, 8.305, 8.898], [4.642, 0.998, 9.606], [8.08, 4.696, 10.674], [1.365, 6.654, 7.545], [8.922, 6.267, 7.976], [8.124, 8.122, 9.903], [2.369, 7.952, 9.816], [2.509, 8.99, 5.923], [7.972, 0.576, 13.826], [2.26, 10.498, 5.397], [3.284, 0.904, 10.524], [4.19, 7.248, 8.193], [8.236, 1.189, 9.1], [9.948, 6.637, 5.63], [6.011, 10.142, 7.564], [7.526, 5.428, 5.936], [3.837, 7.277, 9.75], [5.747, 3.474, 6.337], [2.936, 7.539, 14.8], [4.978, 2.168, 6.877], [1.669, 2.847, 16.33], [0.143, 4.139, 11.54], [4.911, 2.234, 8.52], [9.001, 5.64, 6.484], [9.06, 5.443, 13.054], [5.216, 6.1, 6.297], [1.629, 1.094, 7.821], [0.374, 2.556, 11.606], [0.963, 3.523, 7.984], [1.514, 7.105, 15.43], [9.32, 7.204, 9.266], [5.638, 8.304, 12.077], [3.052, 2.013, 11.699], [8.363, 9.297, 11.023], [3.646, 5.77, 10.215], [4.998, 7.936, 10.653], [1.638, 2.074, 12.498], [6.573, 4.87, 8.39], [2.074, 9.091, 7.475], [6.908, 9.347, 11.851], [5.78, 1.026, 10.75], [9.518, 1.898, 12.168], [4.208, 1.998, 12.853], [9.323, 1.505, 13.705], [6.244, 4.941, 6.783], [4.938, 7.596, 6.825], [1.471, 7.997, 8.471], [6.199, 8.6, 7.097], [1.042, 6.544, 5.946], [1.518, 5.007, 5.662], [0.704, 3.779, 6.382], [5.21, 9.594, 18.43], [4.543, 0.245, 19.882], [6.619, 6.177, 21.824], [10.119, 3.654, 21.634], [8.558, 4.895, 17.973], [8.369, 5.062, 22.116], [8.365, 8.941, 23.57], [4.385, 2.964, 15.712], [6.619, 3.653, 21.632], [6.659, 0.104, 17.391], [3.119, 6.177, 21.826], [6.122, 7.047, 12.976], [4.868, 5.063, 22.116], [1.367, -0.186, 22.102], [8.372, 6.502, 23.636], [8.368, 6.064, 19.834], [10.118, 0.934, 21.816], [1.223, 2.834, 19.26], [8.456, 0.448, 20.092], [8.613, 3.394, 19.249], [6.62, 2.763, 13.321], [4.866, 8.942, 23.574], [4.869, 6.502, 23.639], [3.142, 5.299, 17.838], [6.616, 8.905, 21.621], [4.867, 3.688, 23.585], [10.119, 6.18, 21.814], [4.866, 1.246, 23.631], [10.119, 8.908, 21.619], [6.619, 7.652, 23.207], [5.068, 3.701, 13.968], [9.486, 2.862, 14.592], [3.119, 8.903, 21.62], [6.768, 6.795, 14.831], [9.844, 2.039, 19.849], [9.858, 8.675, 18.714], [5.792, 8.293, 15.73], [1.368, 5.062, 22.115], [10.119, 7.65, 23.201], [1.369, 3.688, 23.587], [1.368, 1.246, 23.633], [1.412, 5.4, 20.035], [3.119, 7.651, 23.207], [3.118, 0.929, 21.815], [8.324, 5.703, 15.856], [3.156, 1.407, 16.302], [10.119, 2.396, 23.214], [6.618, 2.395, 23.213], [4.855, 5.42, 20.085], [8.433, 10.034, 18.322], [8.367, 3.688, 23.589], [1.507, 0.493, 17.069], [3.117, 3.653, 21.631], [8.081, 8.327, 14.596], [3.938, 9.985, 16.969], [4.867, -0.187, 22.1], [1.364, 6.501, 23.636], [6.618, 0.93, 21.818], [3.994, 9.258, 14.84], [2.922, 1.776, 19.807], [8.368, 1.246, 23.635], [7.175, 9.942, 15.477], [2.851, 0.298, 14.709], [9.007, 10.16, 16.324], [1.528, 0.277, 19.93], [1.367, 8.941, 23.573], [3.129, 6.423, 19.559], [8.368, -0.184, 22.101], [9.797, 1.125, 18.128], [4.617, 7.74, 19.012], [6.428, 6.691, 19.557], [3.118, 2.395, 23.21], [1.241, 5.487, 15.762], [9.861, 3.743, 16.854], [1.251, 4.328, 17.682], [10.385, 6.951, 19.757], [10.456, 1.604, 16.265], [4.802, 4.337, 17.151], [9.866, 9.026, 13.994], [10.32, 5.84, 18.103], [7.032, 8.488, 18.771], [1.77, 7.901, 19.439], [6.057, 0.927, 12.735], [1.156, 9.383, 18.191], [3.839, 2.43, 18.202], [9.853, 4.965, 14.86], [5.561, 0.31, 14.694], [10.448, 0.534, 14.355], [9.504, 9.02, 12.101], [10.739, 7.257, 14.426], [4.171, 4.878, 12.69], [1.328, 8.075, 16.71], [6.508, 5.382, 17.998], [5.599, 5.162, 15.341]]}, "run_times": ["melt and quench of 2 cells with the learned potential PET-MAD, 64 runs (166 atoms): 2,042 to 5,586 s each on 4 vCPUs (AMD EPYC, Intel Xeon).", "r²SCAN relaxation, 128 runs (166 atoms): 121 to 901 s each on 16 vCPUs (AMD EPYC, Intel Xeon).", "HSE06 single point, 4 runs (166 atoms): 577 to 1,641 s each on 16 vCPUs (AMD EPYC, Intel Xeon)."]}